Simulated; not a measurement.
{"formula": "Y2NiZn", "space_group": "Amm2", "property": "optical response and colour of a metal", "method": {"name": "r²SCAN", "program": "dft", "known_error": "In our tests on 21 metals, its reflectance near 633 nm missed the measured one by 4 percentage points in the median, but by 19 to 28 in copper, TiN and AuAl₂, and in an earlier test by 38 in VN."}, "notes": ["The spectrum is that of independent particles, without local fields or spin–orbit coupling. The free electrons' damping isn't calculated, but taken as 0.1 eV. The transitions between bands are smeared by 0.1 eV, and their lifetimes, which would smooth peaks and dips, are left out.", "A reflectance is a flat surface's at normal incidence, and the colour is that of its mirror reflection in daylight. They and ε are means over polarisations. The film is free-standing and has that mean ε, and the sunlight is AM1.5G. The sphere is far smaller than the wavelength, and a value for a range is a mean over photon energy.", "The lowest plasmon is taken as the first energy at which ε₁ rises through zero with an ε₂ under 2, or under 5 if that zero is sharp. The strongest peak of energy loss can lie far higher. Over 8 eV ε₁ often grazes zero, so the plasmon can be many eV wide, and another zero could have counted. Its energy hasn't been tested against measurement."], "values": {"unscreened_plasma_energy_of_free_electrons_eV": 3.37, "least_unscreened_plasma_energy_over_polarisations_eV": 2.87, "polarisation_of_plasmon_and_onset": "along b", "lowest_plasmon_eV": 13.17, "interband_onset_eV": null, "reflectance_percent": {"450 nm": 55, "550 nm": 56, "633 nm": 56, "650 nm": 57}, "permittivity_at_633_nm": {"ε1": -5.1, "ε2": 15}, "interband_ε2": {"0.5 eV": 83, "0.75 eV": 65, "1 eV": 41, "1.25 eV": 28, "1.5 eV": 19, "2 eV": 15, "3 eV": 7.8, "5 eV": 4.1}, "plasmonic_quality_−ε1/ε2_at_633_nm": 0.35, "colour_CIELAB": {"L*": 80, "a*": -1, "b*": 2, "C*": 2}, "sunlight_absorbed_by_an_opaque_piece_percent": 38, "daylight_through_a_10_nm_film_percent": 30, "width_of_hyperbolic_range_eV": 0.0, "absorption_of_a_small_sphere_in_water_um2_per_um3": {"400 to 700 nm": 23, "700 to 1350 nm": 6.0}, "mean_interband_ε2_from_800_to_2500_nm": 44}, "structure": {"cell": {"a": 4.385, "b": 3.765, "c": 10.542}, "sites": [["Y", "2a", 0, 0, 0], ["Y", "2b", 0.5, 0, 0.2782], ["Ni", "2a", 0, 0, 0.701], ["Zn", "2b", 0.5, 0, 0.5683]], "relaxed_in": "r²SCAN", "starting_structure": "a calculated one from the Alexandria database"}, "ground_state": {"method": "r²SCAN", "program": "dft", "energy_above_hull_meV_per_atom": 38, "magnetic_order": "none"}, "notes_on_the_results": {"notes": ["The free electrons' plasma energy is 3.37 eV (3.2 along a, 3.9 along b and 2.9 along c). The plasmon is given for light polarised along b, where the crystal conducts best. That polarisation's ε₁ first rises through zero at 4.69 eV, but with an ε₂ of 3.7 that is too damped to count as a plasmon. With such a loss a zero counts only if its width is under a fifth of its energy, and this one's width is 1.39 eV. The lowest zero that is sharp, or has little loss, is the plasmon at 13.17 eV. By axis, the lowest plasmons are: none under 8 eV (a zero at 3.10 eV is too damped) along a, none under 8 eV (a zero at 4.69 eV is too damped) along b and 5.98 eV (a zero at 0.25 eV is too damped) along c.", "Up to 8 eV, the mean ε₂ of the transitions between bands has local peaks of 5.0 at 5.4 eV and 4.7 at 6.5 eV. For light polarised along b, the ε₂ of the transitions between bands is already over 1 at 0.3 eV, the lowest energy that is looked at, so no onset is given. A clear window, in which it stays under 1 just above the plasmon, is looked for only where the plasmon lies under 5 eV.", "At 633 nm, by axis, ε is −0.49 + 12i along a, −7.2 + 15i along b and −7.7 + 17i along c. Depending on the polarisation, it reflects 47% along a, 60% along b and 61% along c, a contrast of 15 points by the unrounded values.", "Between 0.5 and 5 eV, a small sphere of it in water absorbs with its most prominent peak at 4.77 eV, where its cross-section for each volume is 95 μm² per μm³ and ε is −1.7 + 3.6i for the polarisation that absorbs most. The sphere's plasmon needs ε₁ near −3.5 and a small ε₂.", "From 3.10 eV to 3.99 eV, ε₁ is negative for one polarisation and positive for another, and that is the widest of several such stretches. But to count as hyperbolic it has to be larger in size than ε₂ in both, and no such range is 0.05 eV wide. Within that stretch it comes nearest at 3.60 eV, where ε is 2.0 + 7.7i along a, −2.6 + 6.4i along b and −3.5 + 7.2i along c.", "The remaining notes are on the crystal's structure and ground state.", "Another structure of this formula, one from Alexandria in space group P2_1/m, lies 9 meV per atom below the crystal."]}, "run_times": {"this_property": ["r²SCAN single point with independent-particle optics (4 atoms, 672 k-points, 336-point k-mesh for the optics, 68 bands, k·p interpolation between the k-points): 76 s on 4 vCPUs (Intel Xeon)."]}}